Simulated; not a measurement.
{"formula": "LiGaSiO4", "space_group": "R3", "property": "elastic stiffness", "method": {"name": "r²SCAN, from the stresses under strains of about 1% with the atoms relaxed, at 0 K", "program": "dft", "known_error": "In our tests of r²SCAN on semiconductors and insulators without moments, the bulk modulus was typically 6% from the measured one (167 crystals), and the shear modulus 4%, mostly too high (57)."}, "notes": ["The constants are the independent ones, in Voigt's notation, with x along a and y in the plane of a and b.", "The first three moduli are a polycrystal's, as Hill's means of Reuss's and Voigt's bounds, and they give the sound speeds and the Debye temperature. The hydrostatic bulk modulus is a single crystal's, in the limit of zero pressure. The minimum conductivity is Cahill's estimate of what vibrations alone would carry in the same solid fully disordered, at high temperature, and isn't the crystal's.", "An elastically stable crystal can still have unstable vibrations.", "The remaining notes are on the crystal's structure and ground state.", "The gap in r²SCAN is typically 20 to 30% too narrow, by our tests."], "structure": {"cell": {"a": 13.642, "c": 9.082}, "sites": [["Li", "9b", 0.0168, 0.2069, 0], ["Li", "9b", 0.143, 0.6881, 0.1639], ["Ga", "9b", 0.0194, 0.2152, 0.3319], ["Ga", "9b", 0.1376, 0.6805, 0.4985], ["Si", "9b", 0.0126, 0.2099, 0.6666], ["Si", "9b", 0.1373, 0.6833, 0.833], ["O", "9b", 0.0016, 0.3235, 0.6655], ["O", "9b", 0.0123, 0.6714, 0.8334], ["O", "9b", 0.0733, 0.2034, 0.5141], ["O", "9b", 0.0818, 0.207, 0.81], ["O", "9b", 0.1038, 0.2149, 0.1759], ["O", "9b", 0.2024, 0.7394, 0.678], ["O", "9b", 0.2109, 0.7576, 0.974], ["O", "9b", 0.2173, 0.7682, 0.342]], "relaxed_in": "r²SCAN", "starting_structure": "a measured one from the Crystallography Open Database"}, "values": {"bulk_modulus_GPa": 98.0, "shear_modulus_GPa": 43.7, "young_modulus_GPa": 114, "poisson_ratio": 0.31, "elastically_stable": true, "elastic_constants_GPa": {"C11": 154, "C12": 78.8, "C13": 52.4, "C33": 209, "C44": 39.0, "C14": 0.6, "C15": 0.6}, "density_g_per_cm3": 3.45, "hydrostatic_bulk_modulus_GPa": 97.8, "bulk_modulus_bounds_GPa": [97.8, 98.2], "shear_modulus_bounds_GPa": [42.2, 45.3], "universal_anisotropy_index": 0.37, "bulk_over_shear_modulus": 2.24, "young_moduli_along_x_y_z_GPa": [110, 110, 185], "linear_compressibilities_along_x_y_z_per_TPa": [3.63, 3.63, 2.96], "longitudinal_sound_speed_km_per_s": 6.73, "transverse_sound_speed_km_per_s": 3.56, "mean_sound_speed_km_per_s": 3.98, "debye_temperature_K": 523, "minimum_lattice_thermal_conductivity_W_per_m_K": 1.5}, "ground_state": {"method": "r²SCAN", "program": "dft", "energy_above_hull_meV_per_atom": 0, "magnetic_order": "none"}, "run_times": {"this_property": ["r²SCAN relaxation in a fixed cell for the elastic constants, 5 runs (42 atoms, 54 k-points): from 20 s (2 steps) to 73 s (5 steps) on 16 vCPUs (AMD EPYC), summing to 4.8 min."]}}